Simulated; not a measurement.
{"formula": "AgMnInTe3", "space_group": "Cm", "property": "surface energy and band edges", "of": {"face": "(0 1 0)", "termination": "AgMnInTe3, with AgMnInTe3 at 2.26 Å beneath it as cut"}, "method": {"name": "r²SCAN+rVV10 on a slab, with HSE06 for the band edges that are marked so", "program": "dft", "known_error": "Magnets with a gap are untested, and on ten faces of other crystals ionisation energies were on average 0.8 eV too low in r²SCAN and 0.4 eV off in HSE06, and up to 1.7 and 1.1 too low."}, "notes": ["The slab was started in the crystal's magnetic order, and no other was tried at the face.", "The moments are sizes, for each element's outermost atoms, however deep those lie. Each is within a sphere whose radius is about 0.4 of its atom's shortest bond, so a change in that bond at the face changes the value by that alone.", "The cut breaks 2.3 Ag–Te (2.76 Å), 2.3 In–Te (2.84 Å) and 2.3 Mn–Te (2.71 Å) bonds per nm², for the two new faces together.", "The slab's atoms weren't shaken in DFT, so any distortion that orders the orbitals at the face may have been missed. In our tests with a U on six faces whose ions have a choice of orbitals, shaking lowered two surface energies, by 12 and 23%.", "The slab is bare and stoichiometric. A learned potential (PET-OMat) chose its cut and starting positions, from which r²SCAN+rVV10 relaxed it, with its middle held. A reconstruction may have been missed.", "The values leave out spin–orbit coupling.", "The remaining notes are on the crystal's structure and ground state.", "Without a U, the gap in r²SCAN+rVV10 of a compound with moments on an open d shell can be several times too narrow.", "r²SCAN+rVV10 can choose the wrong magnetic order, or give one to a crystal that really has none."], "caution": "Some of these results are doubtful; see the notes after them.", "structure": {"cell": {"a": 14.939, "b": 4.511, "c": 6.404, "beta": 115.21}, "sites": [["Ag", "2a", 0, 0, 0], ["Mn", "2a", 0.3362, 0, 0.3369], ["In", "2a", 0.6657, 0, 0.6827], ["Te", "2a", 0.17, 0, 0.4168], ["Te", "2a", 0.4946, 0, 0.7472], ["Te", "2a", 0.8357, 0, 0.1008]], "relaxed_in": "r²SCAN+rVV10", "starting_structure": "a calculated one, made by putting other elements into a structure from the Materials Project or the Crystallography Open Database and relaxing it with the learned potential PET-OMat", "slab": {"atoms": 96, "thickness_A": 18.0, "surface_cell": {"a": 6.4, "b": 27.03, "gamma": 90.2}}}, "values": {"surface_energy_J_per_m2": 0.41, "ionisation_energy_eV": 5.22, "electron_affinity_eV": 4.3, "ionisation_energy_hse06_eV": 5.48, "electron_affinity_hse06_eV": 4.13, "gap_at_face_eV": 0.93, "tensile_surface_stress_averaged_over_directions_N_per_m": 0.4, "outer_atoms_move_out_from_slab_middle_A": {"In": -0.58, "Ag": -0.71, "Te": {"least": 0.08, "greatest": 0.49}, "Mn": -0.91}, "moment_within_spheres_of_topmost_atoms_μB": {"Mn": 4.37}, "their_moment_within_spheres_in_the_crystal_μB": {"Mn": 4.32}}, "ground_state": {"method": "r²SCAN+rVV10", "program": "dft", "energy_above_hull_meV_per_atom": 21, "magnetic_order": "antiferromagnetic"}, "notes_on_the_results": {"notes": ["Relaxing moves Mn atoms by up to 1.1 Å, so the values are of a face that has rearranged, and may no longer end as it was cut."]}, "run_times": {"this_property": ["The learned potential PET-OMat, first guess at the structure, which DFT may not use (12 atoms): 10 s on 4 vCPUs (AMD EPYC).", "The learned potential PET-OMat, screening and relaxations of candidate slabs, 5 runs (at most 96 atoms): from 45 s (1 face) to 6.8 min (15 faces) on 16 vCPUs, summing to 12 min.", "r²SCAN+rVV10 relaxation in a fixed cell, 2 runs (4 k-points, spin-polarised, cell with vacuum): 2.3 min (60 atoms, 6 steps) and 8.9 min (96 atoms, 7 steps) on 16 vCPUs (AMD EPYC).", "r²SCAN+rVV10 single point, 30 runs (spin-polarised): from 15 s (12 atoms, 80 k-points) to 13 min (72 atoms, 36 k-points, cell with vacuum) on 16 vCPUs, summing to 87 min.", "r²SCAN+rVV10 single point with band energies, 3 runs (spin-polarised): from 10 s (12 atoms, 24 k-points, bands at 1 k-point) to 12 min (96 atoms, 10 k-points, bands at 11 k-points, cell with vacuum) on 16 vCPUs (AMD EPYC), summing to 13 min.", "HSE06 single point with band energies (12 atoms, 24 k-points, bands at 3 k-points, spin-polarised): 64 s on 16 vCPUs (AMD EPYC).", "PBEsol+U single point (12 atoms, 8 k-points, spin-polarised): 11 s on 4 vCPUs (AMD EPYC).", "HSE06 single point (12 atoms, 24 k-points, spin-polarised): 8.5 min on 16 vCPUs (AMD EPYC).", "HSE06 single point (60 atoms, 3 k-points, spin-polarised, cell with vacuum): 8.8 min on 16 vCPUs (AMD EPYC).", "Together these used 37 vCPU-hours.", "These runs were for 9 cuts of its faces together."]}}